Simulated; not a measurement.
{"formula": "YRu3Ga2", "space_group": "P6/mmm", "property": "magnetic ground state among collinear orders", "method": {"name": "r²SCAN", "program": "dft", "known_error": "On metals with no moment on V to Ni or in an f shell in our tests, it told rightly whether a magnet has a net moment or is an antiferromagnet in 4 of 7, gave moments to 7 of 18 that have no magnetic order, and made weak magnets' moments several times too large. Its competing phases and elements may have used any of our builds. Put on one zero, their energies agreed within 0.13 meV per atom in nine of ten, but about one magnetic run in fifty ended in another state."}, "notes": ["The moments are spins alone, and a site's is that within a sphere whose radius is about 0.4 of its atom's shortest bond.", "r²SCAN can give a metal moments that are too large, or that the real one lacks, and can choose the wrong order."], "caution": "Some of these results are doubtful; see the notes after them.", "structure": {"cell": {"a": 5.411, "c": 4.016}, "sites": [["Y", "1a", 0, 0, 0], ["Ru", "3g", 0.5, 0, 0.5], ["Ga", "2c", "1/3", "2/3", 0]], "relaxed_in": "r²SCAN", "starting_structure": "a calculated one from the Alexandria database"}, "values": {"magnetic_order": "ferromagnetic", "kind_of_order_is_decided_in_this_method": true, "net_moment_μB_per_formula_unit": 2.46, "magnetisation_T": 0.28, "site_moments_μB": {"Y": -0.11, "Ru": 0.9}, "spin_polarisation_at_fermi_level_percent": -9, "list_of_orders": [{"order": "parallel spins", "energy_meV_per_magnetic_atom": 0}, {"order": "spins opposed in all of the Ru–Ru pairs at 4.01 Å and none at 4.69 Å", "energy_meV_per_magnetic_atom": 10.6}, {"order": "spins opposed in none of the Ru–Ru pairs at 4.01 Å and all at 4.69 Å (0.6 μB on only 2/3 of the Ru)", "energy_meV_per_magnetic_atom": 50}, {"order": "spins opposed in all of the Ru–Ru pairs at 4.01 Å and all at 4.69 Å (0.6 μB on only 2/3 of the Ru)", "energy_meV_per_magnetic_atom": 52}]}, "ground_state": {"method": "r²SCAN", "program": "dft", "energy_above_hull_meV_per_atom": 68}, "notes_on_the_results": {"notes": ["By their coarse meshes of k-points, the list's energies can be several meV off.", "The polarisation is averaged over about 0.1 eV, and is negative since it favours the minority spin.", "This is the lowest state found from nine collinear starts. The list's distances and energies, per Ru, are from rougher runs with fewer k-points, on the structure relaxed from parallel spins. With the two compared states relaxed and with the full k-points, the best other state lies 14.1 meV per Ru higher. The list leaves out the state without moments, which lies at +65.", "The ground state leaves out spin–orbit coupling, which is strong on Ru, and can change or remove the moments, and with them the order and any gap."]}}